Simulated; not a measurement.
{"step": "Mo(NH3)Cl* → Mo(NH2)Cl* + H*", "face": "β-Mo₂N(001)", "about": "Part of a network of reactions for the thermal atomic layer deposition of Mo2N on itself. The slab was cut from the crystal at rev-vdW-DF2's lattice (a = 4.244, c = 7.987 Å), and is 10.3 Å thick, with its lowest 67% of atoms held and Mo and N outermost. In rev-vdW-DF2 it had the lowest surface energy of 12 endings with the film's own formula, of 8 low-index faces that aren't polar, each in its smallest cell. In rev-vdW-DF2's tests of this slab with Cl, CO and an adatom, a finer k-mesh than the energies' moved an energy of adsorption by up to 0.03 eV (1.3%), a wider cell (where the site was the same) by 0.01 eV (0.4%), and more held layers by 0.01 eV (0.6%), where the percentages are of those energies' mean size. In rev-vdW-DF2 3.5% of the bulk crystal's phonon modes are imaginary, down to 125i cm⁻¹, so it may distort, though this slab didn't. By that functional's static energies this ending would take up more N wherever the film is stable, so a lone fragment here binds to a face that would probably be partly covered. Vibrations are taken on a rigid slab, so by the reduced mass the stretch of a bond to one of its N, other than H's, can be a quarter or more too low. The film is taken to be this form of the crystal, though it may grow in another, or be amorphous.", "method": "Plane-wave PAW DFT in our DFT code. rev-vdW-DF2 made the structures and vibrations, from starts that learned potentials proposed, and r²SCAN+rVV10, optB88-vdW and RPBE are single points on those structures. optB88-vdW is close kin to rev-vdW-DF2, so their agreement shows little, and RPBE has no dispersion, so it binds large fragments too weakly. A star marks what is adsorbed. Each fragment is alone in its cell on a clean face, where a film that grows is crowded and rough. Energies are electronic, with no zero-point energy unless they say so. The slab is Mo72N36, with its lowest 72 atoms held, in a cell of 1.08 nm² by 27.5 Å, with a dipole correction. Its k-mesh is 2×2 shifted for structures and 3×3 shifted for energies, which are extrapolated from a Gaussian smearing of 0.2 eV. Each energy had a search for lower electronic states. rev-vdW-DF2's also tested for a magnet, and the other methods have spin only where it found one. Wavenumbers are with the slab held still, so by the reduced mass the stretch of a bond to one of its atoms is too low, by up to about half where that atom is much the lighter. Reactants and products are each at their lowest found, and apart, from runs that aren't among those timed here. Atoms count as bonded within 1.22 times the sum of their covalent radii plus 0.1 Å, and hollows of different stacking aren't told apart.", "search": "The learned potential PET-MAD began 18 scans and 40 guesses with the bonds half made, and refined the lowest, which it also tried at 24 other places. Another learned potential climbed from 32 copies of the lowest tops. DFT tried 3 of the lowest paths, and a lower one may exist. Moves between sites and conformers are taken to be faster than the step. One calculator jumped between all these structures, which is the likely cause of any warning on its trajectory's energy.", "known_errors": ["Against 15 barriers of small molecules on Ru, Rh, Ir and NiAl, derived from measurements (three are those of functionals that match molecular beams, one of them RPBE), the mean absolute error was 0.41 eV (46% of the mean size) in rev-vdW-DF2, 0.50 (55%) in r²SCAN+rVV10, 0.35 (39%) in optB88-vdW and 0.16 (18%) in RPBE. On average rev-vdW-DF2 put the 7 from the gas 0.56 eV (77%) too low, the 5 splittings on the surface 0.29 eV (31%) too low and the 3 recombinations 0.28 eV (22%) too high. In rev-vdW-DF2, 29 differences between them of over 0.2 eV (0.87 on average) were 58% off, and 86% had the right sign. So rev-vdW-DF2 missed our pass mark (0.2 eV and 25%, with differences under 50% off and 85% right in sign). RPBE met it. Trends between faces are barely tested. No measured case had a halogen, a precursor or a large ligand, or was on Mo or a silicide.", "In all 26 whole reactions that were checked against tabulated enthalpies (of metal halides, carbonyls and RuO₄), all four methods put the way from the gaseous precursor to the film too far uphill, by a mean 1.6 to 1.9 eV a molecule (47% to 57% of the mean size). Their spread doesn't show this error, and how it's shared among the steps is unknown.", "A random 162 steps were searched again on PET-MAD alone, about three times as hard and from another seed. In rev-vdW-DF2 its top was over 0.1 eV lower (about 14% of a typical barrier) in 24, and that much higher in 11. Only 10 of the lower ones were converged saddles that lead to the products, and those were at most 0.5 eV lower.", "As a test of the program alone, VASP made r²SCAN+rVV10 single points on the same structures for 1099 steps of smaller fragments without spin. Its barriers differed from our DFT code's by a mean 0.004 eV (0.6% of their mean size), and by at most 0.03."], "outcome": "The top is a saddle that was converged on DFT's forces, with a negative curvature along its mode. DFT relaxations from its two sides gave the structures before and after it. Those could stop at 0.05 eV/Å, so either may be a shelf and no true minimum.", "top_above_the_reactants_eV": {"rev-vdW-DF2": 0.69, "r²SCAN+rVV10": 0.8, "optB88-vdW": 0.67, "RPBE": 0.88, "range": "0.21 eV, 28% of their mean size (0.13 eV without RPBE)"}, "reaction_energy_eV": {"rev-vdW-DF2": -1.02, "r²SCAN+rVV10": -1.01, "optB88-vdW": -1.05, "RPBE": -0.79, "range": "0.26 eV, 27% of their mean size (0.04 eV without RPBE)", "signs": "agree"}, "rates": {"about": "By transition-state theory, at kT/h over the highest in free energy of the top and the two sides, with no tunnelling, diffusion or count of equivalent paths. Where two fragments meet, a constant is per site, and is to be multiplied by both coverages. The adsorbate's atoms vibrate harmonically on a rigid slab, with imaginary modes and those under 50 cm⁻¹ raised to that, which understates the entropy of what is loosely bound.", "°C": [200, 300, 400], "forward": {"rev-vdW-DF2_zero_point_change_to_the_top_eV": -0.16, "rev-vdW-DF2_prefactor_over_the_top_at_300_°C_per_s": "3.6e+11", "log10_rate_constant_per_s": {"rev-vdW-DF2": [6.0, 6.9, 7.6], "r²SCAN+rVV10": [4.8, 5.9, 6.8], "optB88-vdW": [6.2, 7.1, 7.8], "RPBE": [3.9, 5.3, 6.2], "range": [2.3, 1.8, 1.6], "range_without_RPBE": [1.4, 1.2, 1.0]}}, "backward": {"rev-vdW-DF2_zero_point_change_to_the_top_eV": 0.01, "rev-vdW-DF2_prefactor_over_the_top_at_300_°C_per_s": "1.6e+13", "log10_rate_constant_per_s": {"rev-vdW-DF2": [-5.2, -2.0, 0.3], "r²SCAN+rVV10": [-6.3, -2.8, -0.4], "optB88-vdW": [-5.2, -2.0, 0.3], "RPBE": [-4.8, -1.7, 0.6], "range": [1.5, 1.1, 1.0], "range_without_RPBE": [1.1, 0.8, 0.7]}}}, "in_rev-vdW-DF2": {"apart": {"Mo(NH3)Cl*": "Mo to 5 Mo; Cl to 1 Mo", "Mo(NH2)Cl*": "Mo to 4 Mo; Cl to 1 Mo; N to 1 Mo", "H*": "H to 4 Mo"}, "along_the_path": {"before": {"eV_against_the_top_on_the_structures_mesh": -0.68, "parting_N3–H4_Å": 1.02, "bonded": "Mo to 5 Mo; Cl to 1 Mo"}, "top": {"eV_against_the_top_on_the_structures_mesh": 0.0, "parting_N3–H4_Å": 1.33, "bonded": "Mo to 4 Mo; Cl to 1 Mo; N to 1 Mo; H to 1 Mo"}, "after": {"eV_against_the_top_on_the_structures_mesh": -1.66, "parting_N3–H4_Å": 3.02, "bonded": "Mo to 4 Mo; Cl to 1 Mo; N to 1 Mo; H to 3 Mo"}}, "at_the_top": {"bonds_to_the_slab_Å": {"Mo1–Mo(s)": [2.29, 2.81, 2.87, 2.98], "Cl2–Mo(s)": [2.54], "N3–Mo(s)": [2.35], "H4–Mo(s)": [1.89]}, "own_bonds_Å": {"Mo1–Cl2": 2.38, "Mo1–N3": 2.17, "N3–H4": 1.33, "N3–H5": 1.03, "N3–H6": 1.03}, "bader_charge_e": -0.39, "bader_charges_e": {"Mo1": 0.51, "Cl2": -0.61, "N3": -1.1, "H4": 0.06, "H5": 0.37, "H6": 0.38}, "work_function_eV": {"clean": 4.15, "with_it": 3.72}, "d_band_centre_of_the_bonded_atoms_when_clean_eV": -0.3, "largest_move_of_a_slab_atom_Å": 0.35, "wavenumbers_cm-1": "1118i 84 96 126 151 185 201 286 319 357 463 595 900 1128 1450 1519 3281 3383", "structure_Å": "Mo1 0.00 0.00 1.60; Cl2 -1.75 1.45 2.29; N3 1.42 -1.56 2.10; H4 2.08 -2.40 1.31; H5 2.28 -1.15 2.50; H6 1.03 -2.24 2.76; Mo(s) 1.08 1.16 -0.04; Mo(s) -1.69 -1.60 -0.26; Mo(s) 1.20 -1.76 -0.23; Mo(s) -1.81 1.25 -0.24"}}, "doubts": ["Some of these results are doubtful; see the notes after them."], "notes_on_the_results": {"doubts": ["Mo(NH2)Cl* had the program's warning on its electronic state: density in vacuum."]}, "run_times": ["a search for a fragment's poses with the learned potential PET-MAD (114 atoms): 1,231 s on 16 vCPUs (Intel Xeon).", "a search for a step's saddles with the learned potential PET-MAD (114 atoms): 1,457 s on 16 vCPUs (Intel Xeon).", "rev-vdW-DF2 search for a saddle and its ends in our DFT code, with the learned potential PET-MAD choosing the steps, 2 runs (114 atoms): 854 to 1,799 s each on 16 vCPUs (AMD EPYC).", "rev-vdW-DF2 relaxation of a slab in our DFT code (108 atoms): 56 s on 16 vCPUs (AMD EPYC).", "rev-vdW-DF2 single point on a slab in our DFT code, with a search for lower electronic states, 3 runs (108 to 114 atoms): 31 to 1,487 s each on 16 vCPUs (AMD EPYC, Intel Xeon).", "r²SCAN+rVV10 single point on a slab in our DFT code, with a search for lower electronic states, 2 runs (108 to 114 atoms): 227 to 245 s each on 16 vCPUs (AMD EPYC).", "optB88-vdW single point on a slab in our DFT code, with a search for lower electronic states, 2 runs (108 to 114 atoms): 76 to 95 s each on 16 vCPUs (AMD EPYC, Intel Xeon).", "RPBE single point on a slab in our DFT code, with a search for lower electronic states, 2 runs (108 to 114 atoms): 122 to 182 s each on 16 vCPUs (Intel Xeon).", "searches for saddles and their ends with a learned potential, and not DFT (114 atoms): 21 s on one shared H100.", "rev-vdW-DF2 force constants of an adsorbate by finite differences in our DFT code (114 atoms): 1,018 s on 16 vCPUs (Intel Xeon)."]}